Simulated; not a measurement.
{"formula": "Yb3Pd4Ge4", "space_group": "Immm", "property": "electric field gradients and quadrupole couplings", "method": {"name": "r²SCAN", "program": "our DFT code", "known_error": "In our tests on 74 crystals, none a known magnet or with a U, 83 quadrupole couplings lay typically 10% from the measured ones, but small ones can be far off, and in four salts with nearly degenerate d orbitals Fe's Mössbauer splittings were mostly 1.6 to 3 times too large."}, "notes": ["The gradients are for atoms at rest. Vzz is the tensor's principal value of largest size. A coupling is the size of eQVzz/h, for the isotope's tabulated quadrupole moment Q (Stone, IAEA, INDC(NDS)-0833, 2021). A site's number counts its element's sites in the structure's order.", "Spin–orbit coupling is left out, which can move the gradients at and beside Yb. In our tests it moved some heavy elements' by next to nothing, and Bi's in Bi₂Se₃ by over half.", "The gradient at Pd is what is left of large parts that cancel. In our repeats of gradients over 0.3 × 10²¹ V/m² that passed our other checks, our DFT code's and VASP's sizes differed by over a quarter at 3 of 36 sites of Pd and 12 of 55 of Pt.", "The gradients are those of the magnetic state, whose order, uneven filling of the orbitals or slight distortion can give a site a gradient or an asymmetry that the structure's symmetry forbids. Where it makes a site's atoms differ, the largest is given. An NQR line leaves out the hyperfine field of that order, which would split it.", "The remaining notes are on the crystal's structure and ground state.", "r²SCAN binds trivalent Yb too weakly, by about 0.6 eV for each Yb atom beyond its usual error, and divalent YbCl₂ by 0.4, in our tests against measurement. It also puts Yb's filled 4f levels too high, which narrows the gap of a compound of divalent Yb or closes it."], "caution": "Some of these results are doubtful; see the notes after them.", "values": {"sites": {"Yb1": {"Vzz_1e21_V_per_m2": null}, "Yb2": {"Vzz_1e21_V_per_m2": null}, "Pd": {"Vzz_1e21_V_per_m2": -3.88, "asymmetry": 0.48, "isotope": "105Pd", "quadrupole_coupling_size_MHz": 61.9, "highest_NQR_line_MHz": 17.8}, "Ge1": {"Vzz_1e21_V_per_m2": -6.95, "asymmetry": 0.98, "isotope": "73Ge", "quadrupole_coupling_size_MHz": 32.9, "highest_NQR_line_MHz": 5.03}, "Ge2": {"Vzz_1e21_V_per_m2": 3.99, "asymmetry": 0.52, "Vzz_axis": "along c", "isotope": "73Ge", "quadrupole_coupling_size_MHz": 18.9, "highest_NQR_line_MHz": 3.08}}}, "structure": {"cell": {"a": 4.162, "b": 7.106, "c": 13.782}, "sites": [["Yb", "2a", 0, 0, 0], ["Yb", "4j", 0.5, 0, 0.3752], ["Pd", "8l", 0, 0.3015, 0.3247], ["Ge", "4h", 0, 0.1814, 0.5], ["Ge", "4i", 0, 0, 0.2208]], "relaxed_in": "r²SCAN", "starting_structure": "a calculated one from the Materials Project"}, "ground_state": {"method": "r²SCAN", "program": "our DFT code", "energy_above_hull_meV_per_atom": 7, "magnetic_order": "ferromagnetic", "kind_of_order_is_decided_in_this_method": false}, "repeats": [{"of": "a calculation of field gradients", "report": ["Where the record gives no value, any figure that this repeat has for it isn't a value either.", "Electric field gradients at Ge, by VASP in r²SCAN, for the crystal at rest. Vzz is the tensor's principal value of largest size, in 10²¹ V/m², and η its asymmetry. C_Q is the size of eQVzz/h, for ⁷³Ge, which has spin 9/2 and Q = −196 mb. Every atom is held where it was in our DFT code's calculation of the field gradients.", "Ge1: Vzz = −6.85 along a and η = 0.89, so ⁷³Ge has C_Q = 32.5 MHz and its highest NQR line at 5.05 MHz.", "Ge2: Vzz = +3.28 along c and η = 0.60, so ⁷³Ge has C_Q = 15.6 MHz and its highest NQR line at 2.52 MHz.", "Of these sites Ge1 counts, since its gradient is the largest.", "Vzz at other sites: Yb1 −2.49 (with η = 0.98, so of unsure sign), Yb2 +8.43, Pd −4.21. Vzz at Yb is unsure, since the f shell may be partly filled, and this calculation can't be relied on for which of its orbitals are filled.", "Spin–orbit coupling is left out, which can move the gradients at and beside Yb.", "In our tests in r²SCAN, gradients of over 10²¹ V/m² differed between the two codes by 2.5% in the median, and by 14% or more at one site in ten.", "The number of sites follows from the structure, which the repeat holds, so it isn't checked."]}], "notes_on_the_results": {"notes": ["In 10²¹ V/m², Vzz comes out as −2.36 (asymmetry 0.46) at Yb1 and +5.66 (asymmetry 0.35) at Yb2. That isn't given as a value, since the f shell may be partly filled, and this calculation can't be relied on for which of its orbitals are filled.", "By Löwdin's projections, Ge1's p orbital along the axis of Vzz holds 1.09 electrons, and the two across it 0.92 each on average; Ge2's p orbital along the axis of Vzz holds 0.93 electrons, and the two across it 0.99 each on average. These counts move charge from anions to cations, so they compare only between sites with like neighbours, and to about 0.03 electron. In our tests an imbalance of under 0.2 electron followed the gradient poorly.", "At Pd, a coarser mesh of k-points may change the gradient by up to a quarter, or by 0.04 × 10²¹ V/m² where it is small.", "Where the asymmetry is near 1, Vzz's sign and axis say little.", "The remaining notes are on the crystal's structure and ground state.", "The magnetic order is undecided, since the lowest states are too close to rank with confidence. DFT often gives a metal weak moments that the real one lacks, so this one's may not be real."]}, "run_times": {"this_property": ["Our DFT code, r²SCAN single point with electric field gradients, with its SCF unconverged, 2 runs (11 atoms, 1,024 k-points, spin-polarised): 7.8 to 12 min each on 16 vCPUs (AMD EPYC).", "Our DFT code, r²SCAN single point with electric field gradients (11 atoms, 1,024 k-points, spin-polarised): 12 min on 32 vCPUs (AMD EPYC).", "Our DFT code, r²SCAN single point with electric field gradients (11 atoms, 432 k-points, spin-polarised): 7.1 min on 16 vCPUs (AMD EPYC).", "Our DFT code, r²SCAN single point (11 atoms, 480 k-points, spin-polarised): 9.1 min on 16 vCPUs (AMD EPYC).", "Together these used 16 vCPU-hours."]}}